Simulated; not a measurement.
{"formula": "ZnGa2Te4", "space_group": "I-4", "property": "Seebeck coefficient against doping and temperature", "of": {"carriers": "holes"}, "method": {"name": "Boltzmann equation at a constant relaxation time, on r²SCAN's bands with spin–orbit coupling and without rVV10", "program": "The DFT code and BoltzTraP2 26.3.1"}, "notes": ["BoltzTraP2 interpolated the bands from 256 k-points that symmetry leaves distinct, and misses further points near the edges by about 1 meV.", "Each mass is that of one parabolic band with as many holes and the same conductivity or Seebeck coefficient.", "The values without an axis are for grains of all orientations side by side.", "While one sign of carrier conducts, the coefficient depends on how the relaxation time changes with energy, and not on its length. The second set of values has scattering in proportion to the density of states, which in doped crystals missed measurements by more, nearly always falling short, and sometimes had the wrong sign.", "The highest power factor is sought among the dopings of 10¹⁷ to 10²¹ per cm³ that give the coefficient the carriers' own sign, and leave the Fermi level within 0.5 eV of the gap.", "Doping only moves the Fermi level in the static crystal's bands, which is crude at 10²¹ per cm³. Phonon drag and polarons are left out, and whether the crystal can be so doped or so heated isn't calculated.", "The remaining notes are on the crystal's structure and ground state.", "The gap in r²SCAN+rVV10 is typically 20 to 30% too narrow, by our tests.", "With spin–orbit coupling a gap in r²SCAN+rVV10 is usually too narrow, so it needn't be nearer the real one than the gap without."], "caution": "Some of these results are doubtful; see the notes after them.", "structure": {"cell": {"a": 5.971, "c": 11.811}, "sites": [["Zn", "2a", 0, 0, 0], ["Ga", "2b", 0, 0, 0.5], ["Ga", "2c", 0, 0.5, 0.25], ["Te", "8g", 0.2327, 0.2645, 0.6335]], "relaxed_in": "r²SCAN+rVV10", "starting_structure": "a calculated one from the Materials Project"}, "values": {"net_doping_per_cm3": [1e+18, 1e+19, 1e+20, 1e+21], "seebeck_coefficient_microvolt_per_K": {"300 K": [439, 257, 111, 34], "600 K": [562, 367, 187, 67], "900 K": [621, 430, 242, 96]}, "seebeck_coefficient_with_scattering_by_density_of_states_microvolt_per_K": {"300 K": [314, 148, 64, 11], "600 K": [460, 270, 118, 23], "900 K": [530, 341, 164, 38]}, "seebeck_coefficient_by_axis_microvolt_per_K": {"a": {"300 K": [431, 252, 111, 34], "600 K": [560, 365, 187, 67], "900 K": [620, 430, 242, 95]}, "c": {"300 K": [456, 269, 111, 34], "600 K": [566, 370, 187, 68], "900 K": [623, 432, 242, 99]}}, "conductivity_over_relaxation_time_1e18_per_ohm_m_s": {"300 K": [0.055, 0.53, 4.9, 40], "600 K": [0.049, 0.49, 4.7, 39], "900 K": [0.046, 0.45, 4.4, 37]}, "conductivity_over_relaxation_time_by_axis_1e18_per_ohm_m_s": {"a": {"300 K": [0.057, 0.54, 4.9, 40], "600 K": [0.049, 0.49, 4.7, 39], "900 K": [0.046, 0.45, 4.4, 37]}, "c": {"300 K": [0.05, 0.5, 5.0, 39], "600 K": [0.048, 0.48, 4.7, 39], "900 K": [0.046, 0.45, 4.4, 37]}}, "undoped_seebeck_coefficient_microvolt_per_K": {"600 K": -140, "900 K": -121}, "undoped_seebeck_coefficient_with_scattering_by_density_of_states_microvolt_per_K": {"600 K": -174, "900 K": -94}, "undoped_seebeck_coefficient_by_axis_microvolt_per_K": {"a": {"600 K": -131, "900 K": -138}, "c": {"600 K": -158, "900 K": -84}}, "undoped_conductivity_over_relaxation_time_1e18_per_ohm_m_s": {"600 K": 6.1e-05, "900 K": 0.0055}, "undoped_conductivity_over_relaxation_time_by_axis_1e18_per_ohm_m_s": {"a": {"600 K": 6e-05, "900 K": 0.0056}, "c": {"600 K": 6.1e-05, "900 K": 0.0053}}, "undoped_carriers_of_each_sign_per_cm3": {"600 K": 550000000000000.0, "900 K": 5.3e+16}, "fermi_level_below_the_valence_band_top_eV": {"300 K": [-0.05, 0.01, 0.11, 0.37], "600 K": [-0.18, -0.06, 0.08, 0.36], "900 K": [-0.34, -0.16, 0.03, 0.34]}, "conductivity_mass_in_electron_masses": {"300 K": [0.51, 0.54, 0.57, 0.71], "600 K": [0.58, 0.58, 0.6, 0.73], "900 K": [0.62, 0.62, 0.64, 0.76]}, "seebeck_mass_in_electron_masses": {"300 K": [0.65, 0.72, 0.88, 1.1], "600 K": [0.85, 0.86, 0.92, 1.1], "900 K": [0.94, 0.95, 0.98, 1.1]}, "highest_power_factor_over_relaxation_time_1e10_W_per_m_K2_s": {"300 K": 6.1, "600 K": 19, "900 K": 35}, "doping_at_that_power_factor_per_cm3": {"300 K": 9e+19, "600 K": 3e+20, "900 K": 6e+20}, "seebeck_coefficient_at_that_power_factor_microvolt_per_K": {"300 K": 115, "600 K": 113, "900 K": 121}, "gap_of_these_bands_eV": 1.14}, "ground_state": {"method": "r²SCAN+rVV10", "program": "dft", "energy_above_hull_meV_per_atom": 0, "magnetic_order": "none"}, "notes_on_the_results": {"notes": ["The bands have a gap of 1.14 eV, against a gap of 1.41 eV without spin–orbit coupling.", "Within 0.3 eV of their top, the valence bands have maxima at Γ (one valley) and at Γ (one valley, 0.06 eV lower).", "The undoped values hang on the gap, and the coefficient above all on the assumption that electrons and holes have the same relaxation time. At 600 and 900 K they hold only for a perfect crystal, since a real one's defects can outnumber so few carriers. At 600 K the coefficient can be tens of μV/K off, since the sums count no state over 18 kT from the Fermi level. At 300 K the gap is too wide for the sums to give them."], "on_the_method": {"known_error": "In our only tests with gaps over 1 eV in r²SCAN, on three oxides and TiCoSb, whose gaps reach 2.2 eV, it fell short of all 14 measured coefficients, typically by a third."}}, "run_times": {"this_property": ["r²SCAN single point, 2 runs (7 atoms): 6 s (4×4×4 k-mesh) and 13 s (200 k-points) on 4 vCPUs.", "r²SCAN single point with band energies, 2 runs (7 atoms, 4×4×4 k-mesh): 8 s (bands at 27 k-points) and 18 s (bands at 62 k-points) on 4 vCPUs.", "r²SCAN+SOC single point with band energies, 4 runs (7 atoms, 4×4×4 k-mesh): from 13 s (bands at 16 k-points) to 42 s (bands at 125 k-points) on 16 vCPUs (AMD EPYC), summing to 1.9 min.", "BoltzTraP2, band interpolation and Boltzmann transport (7 atoms, 14 bands, 256 irreducible k-points): 13 s on 4 vCPUs (AMD EPYC).", "BoltzTraP2, band interpolation and search for valleys (7 atoms, 14 bands, 256 irreducible k-points): 11 s on 4 vCPUs (AMD EPYC).", "Together these used 34 vCPU-minutes."]}}